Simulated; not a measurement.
{"formula": "Na4YPu3S8", "space_group": "R-3m", "property": "orbital make-up of the electronic states", "method": {"name": "r²SCAN, with Löwdin's projections of the states", "program": "our DFT code", "known_error": "In our tests on 61 crystals, our DFT code and VASP agreed within 0.05 eV on a centre and 1 point on a share nine times in ten, but another choice of orbitals often changes a share by 10 to 60% of itself, and typically moves a centre by 0.1 eV, or by 0.3 for an early metal's d and 0.7 for a metal's p."}, "notes": ["Our DFT code projects the states on free atoms' orbitals, made orthogonal by Löwdin's method, and our own script averages over energy, so counts and shares are approximate.", "A shell's centre is the mean energy of the middle 80% of its filled states, over all its element's atoms, and its marks are the means around their 10% and 90% points. Its count includes its share of the bonds, so a formally empty shell has one too.", "In reality the 5f states of Pu are much changed by spin–orbit coupling and by correlation, which are left out, so their figures are only a rough guide.", "The shares of the highest filled and the lowest empty state are means over any states that are degenerate with them. Those within 0.3 eV can differ, since a flatter band nearby can outweigh that state.", "The rest of the states lies in shells that aren't named, such as most elements' outer s, or in no orbital, as between the atoms. Most metals' empty p shells aren't projected on, so their neighbours' counts and shares take in part of that weight.", "The d shells of Y and Pu are wide enough to take in part of the neighbours' states, so their weight in the filled states can be too high.", "The remaining notes are on the crystal's structure and ground state.", "A partly filled 5f shell has several states in r²SCAN, and a calculation can end in one that is up to 0.1 eV per atom above the lowest, with another gap and another ranking of the magnetic orders.", "r²SCAN puts the filled 5f levels of plutonium too high and the empty ones too low, so the real gap may be much wider than r²SCAN's.", "With spin–orbit coupling a gap in r²SCAN is usually too narrow, so it needn't be nearer the real one than the gap without.", "r²SCAN can choose the wrong magnetic order, or give one to a crystal that really has none."], "caution": "The crystal's structure or ground state is in some doubt; see the notes after the results.", "structure": {"cell": {"a": 8.119, "c": 19.796}, "sites": [["Na", "3a", 0, 0, 0], ["Na", "9e", 0.5, 0, 0], ["Y", "3b", 0, 0, 0.5], ["Pu", "9d", 0.5, 0, 0.5], ["S", "6c", 0, 0, 0.2441], ["S", "18h", 0.1644, 0.8356, 0.5765]], "relaxed_in": "r²SCAN", "starting_structure": "a calculated one from the Alexandria database"}, "values": {"filled_shells": {"Y 4d": {"electrons_per_atom": 1.7, "centre_eV": null, "lower_mark_eV": null, "upper_mark_eV": -2.3}, "Pu 6d": {"electrons_per_atom": 2.0, "centre_eV": null, "lower_mark_eV": null, "upper_mark_eV": -2.5}, "Pu 5f": {"electrons_per_atom": 5.3, "centre_eV": -0.71, "lower_mark_eV": -2.2, "upper_mark_eV": -0.1}, "S 3p": {"electrons_per_atom": 4.8, "centre_eV": -2.96, "lower_mark_eV": -4.1, "upper_mark_eV": -2.1}}, "shares_within_0.3_eV_of_the_valence_band_top_percent": {"Pu 5f": 94, "S 3p": 4, "Pu 6d": 1, "the rest": 1}, "shares_within_0.3_eV_of_the_conduction_band_bottom_percent": {"Pu 5f": 86, "S 3p": 6, "Pu 6d": 4, "Y 4d": 1, "the rest": 2}, "shares_of_the_highest_filled_state_percent": {"Pu 5f": 95, "S 3p": 4, "the rest": 1}, "shares_of_the_lowest_empty_state_percent": {"Pu 5f": 88, "Pu 6d": 5, "Y 4d": 3, "S 3p": 3, "the rest": 2}, "other_spins_edge_below_the_valence_band_top_eV": 1.79, "other_spins_edge_above_the_conduction_band_bottom_eV": 0.83, "top_and_bottom_have_opposite_spins": false}, "ground_state": {"method": "r²SCAN", "program": "our DFT code", "energy_above_hull_meV_per_atom": 0, "magnetic_order": "ferromagnetic", "kind_of_order_is_decided_in_this_method": false}, "notes_on_the_results": {"notes": ["Part of Y 4d lies far down, among the s bands, which pull its lower mark down to −11.9 eV, and can pull its centre too, which comes out at −4.07 eV, so neither is given as a value.", "Part of Pu 6d lies far down, among the s bands, which pull its lower mark down to −12.7 eV, and can pull its centre too, which comes out at −5.08 eV, so neither is given as a value.", "Energies are from the valence-band top, and states are counted down to −12 eV, or −17 for Y 4d, Pu 6d and S 3p. A shell may have gaps between its marks, so its centre is a mean and needn't be a level. Weight in a distant band can pull a mark far out, and the centre too.", "The remaining notes are on the crystal's structure and ground state.", "The ground state's moments on plutonium are the spins alone, without the orbital moments that spin–orbit coupling brings. The real moments on plutonium, and their order, may be quite different, or they may vanish.", "The magnetic order is undecided, since the lowest states are too close to rank with confidence."]}, "run_times": {"this_property": ["Our DFT code, r²SCAN single point with density of states (16 atoms, 5×5×5 k-mesh, 9×9×9 k-mesh for the density of states, spin-polarised): 95 s on 16 vCPUs (Intel Xeon)."]}}